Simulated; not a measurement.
{"formula": "Pb3ZrTi2O9", "space_group": "Cm", "property": "spin–orbit splittings at the band edges", "method": {"name": "r²SCAN with spin–orbit coupling", "program": "dft", "known_error": "In our tests on 11 semiconductors with no atom heavier than tellurium, r²SCAN's split-off energies were typically 5% under the measured ones (in Carrier and Wei, arXiv:cond-mat/0403409), while its gaps are usually too narrow, and its spin splittings have had only one test against measurement (Sakano et al., arXiv:1205.3005)."}, "notes": ["The bands, and so the gap, were made self-consistent with spin–orbit coupling, with no atom moved.", "Coordinates of k are in the reciprocal axes of the conventional cell.", "The remaining notes are on the crystal's structure and ground state.", "The gap in r²SCAN is typically 20 to 30% too narrow, by our tests."], "structure": {"cell": {"a": 10.277, "b": 5.603, "c": 7.035, "beta": 85.87}, "sites": [["Pb", "2a", 0, 0, 0], ["Pb", "2a", 0.3346, 0, 0.3257], ["Pb", "2a", 0.6577, 0, 0.6918], ["Zr", "2a", 0.976, 0, 0.4957], ["Ti", "2a", 0.3055, 0, 0.8242], ["Ti", "2a", 0.6511, 0, 0.1651], ["O", "2a", 0.1192, 0, 0.6615], ["O", "2a", 0.4409, 0, -0.0332], ["O", "2a", 0.7878, 0, 0.3039], ["O", "4b", 0.0345, 0.2623, 0.297], ["O", "4b", 0.1962, 0.2527, -0.0254], ["O", "4b", 0.358, 0.2449, 0.6414]], "relaxed_in": "r²SCAN", "starting_structure": "a calculated one from the Materials Project"}, "values": {"r²SCAN_gap_without_the_coupling_eV": 2.48, "r²SCAN_gap_with_the_coupling_eV": 2.45, "valence_top_at": "near k = (0.49, 0.49, 0.51)", "conduction_bottom_at": "zone-boundary point k = (1, 0, 0.5)", "valence_spin_splitting_meV": 13, "valence_spin_splitting_coefficient_α_eV_Å": 0.39, "conduction_spin_splitting_meV": 0, "conduction_spin_splitting_coefficient_α_eV_Å": 0.06}, "ground_state": {"method": "r²SCAN", "program": "dft", "energy_above_hull_meV_per_atom": 20, "magnetic_order": "none"}, "notes_on_the_results": {"notes": ["Without the coupling, neither edge is a threefold level that lies clear of the other bands, so no split-off energy is given.", "Spins at the valence edge: the band's two branches lie 13 meV apart. The edge lies 0.017 Å⁻¹ from the zone-boundary point k = (0.5, 0.5, 0.5), where time reversal makes them meet, and 3.1 meV higher than the band there. Near that point they part by 2αk, with a linear coefficient α of 0.39 eV Å roughly along [1 3 −2], 0.18 roughly along [1 −3 −3], and next to nothing at right angles to both. The spins circle round the point at right angles to k, in Rashba's pattern. Their component along any one axis makes up at most 83% of their squared length, with each direction of k weighted by its splitting squared. The points that are equivalent to it, or nearly, have other axes, and over them all the share is 53%. Rashba's pattern makes up 88% of the spins' squared length, with the same weights.", "Spins at the conduction edge: the band's two branches lie within 1 meV of each other. Near the zone-boundary point k = (1, 0, 0.5) they part by 2αk, with a linear coefficient α of 0.06 eV Å along [0 1 0], 0.05 roughly along [2 0 −3], and next to nothing at right angles to both. The spins mix Rashba's pattern with Dresselhaus's. Their component along any one axis makes up at most 58% of their squared length, with each direction of k weighted by its splitting squared. Rashba's pattern makes up 55% of the spins' squared length, with the same weights."]}, "run_times": {"this_property": ["r²SCAN+SOC single point with band energies (15 atoms, 48 k-points, with a search for the band edges over many further k-points): 61 s on 16 vCPUs (AMD EPYC)."]}}